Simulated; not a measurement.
{"formula": "RbYO2", "space_group": "R-3m", "property": "elastic stiffness", "method": {"name": "r²SCAN, from the stresses under strains of about 1% with the atoms relaxed, at 0 K", "program": "dft", "known_error": "In our tests of r²SCAN on semiconductors and insulators without moments, the bulk modulus was typically 6% from the measured one (167 crystals), and the shear modulus 4%, mostly too high (57)."}, "notes": ["The constants are the independent ones, in Voigt's notation, with x along a and y in the plane of a and b.", "The first three moduli are a polycrystal's, as Hill's means of Reuss's and Voigt's bounds, and they give the sound speeds and the Debye temperature. The hydrostatic bulk modulus is a single crystal's, in the limit of zero pressure. The minimum conductivity is Cahill's estimate of what vibrations alone would carry in the same solid fully disordered, at high temperature, and isn't the crystal's.", "An elastically stable crystal can still have unstable vibrations.", "The remaining notes are on the crystal's structure and ground state.", "The gap in r²SCAN is typically 20 to 30% too narrow, by our tests."], "structure": {"cell": {"a": 3.482, "c": 19.517}, "sites": [["Rb", "3a", 0, 0, 0], ["Y", "3b", 0, 0, 0.5], ["O", "6c", 0, 0, 0.2253]], "relaxed_in": "r²SCAN", "starting_structure": "a calculated one from the Materials Project"}, "values": {"bulk_modulus_GPa": 87.8, "shear_modulus_GPa": 52.0, "young_modulus_GPa": 130, "poisson_ratio": 0.25, "elastically_stable": true, "elastic_constants_GPa": {"C11": 195, "C12": 55.1, "C13": 35.6, "C33": 156, "C44": 34.1, "C14": 5.8}, "density_g_per_cm3": 5.02, "hydrostatic_bulk_modulus_GPa": 86.9, "bulk_modulus_bounds_GPa": [86.9, 88.7], "shear_modulus_bounds_GPa": [48.5, 55.5], "universal_anisotropy_index": 0.75, "bulk_over_shear_modulus": 1.69, "young_moduli_along_x_y_z_GPa": [173, 173, 146], "linear_compressibilities_along_x_y_z_per_TPa": [3.31, 3.31, 4.89], "longitudinal_sound_speed_km_per_s": 5.6, "transverse_sound_speed_km_per_s": 3.22, "mean_sound_speed_km_per_s": 3.58, "debye_temperature_K": 413, "minimum_lattice_thermal_conductivity_W_per_m_K": 1.0}, "ground_state": {"method": "r²SCAN", "program": "dft", "energy_above_hull_meV_per_atom": 0, "magnetic_order": "none"}, "run_times": {"this_property": ["r²SCAN relaxation in a fixed cell for the elastic constants, 4 runs (4 atoms, 338 k-points, 3 steps): 7 to 8 s each on 4 vCPUs (AMD EPYC), summing to 31 s."]}}